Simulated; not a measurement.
{"material": "amorphous SiO₂/largely crystalline HfO₂ with an oxide layer of 75% In and 25% Sr", "family": "dipole layers between amorphous silica and largely crystalline hafnia", "design": {"dopant": "In", "codopant": "Sr", "share": 25}, "added_cations_1e14_per_cm2": {"In": 5.44, "Sr": 1.81}, "method": "Learned potentials made this structure. NEP89 quenched the two films, and PET-MAD relaxed them, and then, with every mass set to 25 u, melted the middle of the stack at 5000 K, held it at 3200 K for 4.5 ps, cooled it to 1400 K in 9 ps and then to 100 K, and relaxed it. r²SCAN at 500 eV (PAW, Γ point, dipole correction) then relaxed it for up to 12 steps, towards 0.12 eV/Å. Atoms tagged 0 stayed where the potentials put them, and those tagged 2 moved as one body. The undoped stacks' and crystalline oxides' values were calculated beforehand in the DFT code, with the same PAW files. A threshold shift is the vacuum step of a blank, which is the same stack with a layer of HfO₂, less this stack's.", "check_against_measurements": "This method missed its check: for six elements, differences between mean shifts were 0.32 V off, where 0.25 was allowed and predicting no change gives 0.44. That supports a large change's direction, and not its size. The other quantities are unchecked. No measured shift was compared for In. Measured with Sr alone, in other stacks: the most negative of five caps of unknown dose (Kirsch et al., Applied Physics Letters, 2008), whose shifts were 0.25 to 0.6 V in size (Sivasubramani et al., VLSI Symposium 2007).", "limits": "There is no silicon channel, gate metal or fixed charge, and the layer was put at the interface by hand. The potentials have no explicit long-range electrostatics. PET-MAD's energies favour large dipoles more than r²SCAN's do, so it probably exaggerates differences between layers. The slab's free faces can set its gap. The melt's height is fixed by an assumed volume for each oxide, which the added thickness mostly repeats.", "note": "This is one small glass. Its step scatters from glass to glass by 0.6 to 1.2 V, depending on the layer, so only the mean of many is a prediction. A state's shares are as the DFT code divides it among the atoms, and another division would give other shares.", "zero_of_the_shifts": "The blank only adds HfO₂ to HfO₂, which should shift nothing, yet its vacuum step lies 0.26 ± 0.05 V from that of the stack with no layer, for an unknown cause. So the zero of these shifts is unsure by about that much, and those from the blank were mostly more negative than the measured ones.", "threshold_shift_of_all_cells_V": {"mean": -0.549, "standard_error": 0.076, "cells": 127, "mean_from_the_stack_with_no_layer": -0.278}, "r2SCAN": {"vacuum_step_hafnia_less_silica_eV": -0.533, "slab_gap_eV": 3.227, "highest_filled_state_shares": {"Si": 0.0, "O": 0.95, "Hf": 0.05, "Sr": 0.0, "In": 0.0}, "lowest_empty_state_shares": {"Si": 0.04, "O": 0.57, "Hf": 0.04, "Sr": 0.02, "In": 0.33}, "threshold_shift_V": -0.708, "largest_force_left_eV_per_angstrom": 0.075, "dopants": {"In": {"effective_coordination_number": 4.72, "oxygen_bond_angstrom": 2.128, "share_of_its_oxygens_on_Si": 0.6, "share_of_its_oxygens_on_Hf": 0.45}, "Sr": {"effective_coordination_number": 5.67, "oxygen_bond_angstrom": 2.548, "share_of_its_oxygens_on_Si": 0.27, "share_of_its_oxygens_on_Hf": 0.64}}, "Si_O_Si_bridges": 41, "oxygens_on_one_Si": 14, "O_O_bonds": 0}, "structure_from_the_learned_potentials": {"cell_angstrom": [10.5, 10.5, 29.0], "elements": "Si Si O O O O Si Si O Si Si Si O O Si O O O O O Si Si Si O Si Si O O Si Si O Si O O O O O Si Si O O O O O O O O O O O Si O Si O O O Si O O O Si O O O O O O O O Si Si O O O O O Hf Hf Hf O O O Hf O O O O O Hf O Hf O Hf O O O O Hf O O Hf O Hf Hf Hf O O Hf Hf O Hf O O O O O Hf O O O O O Hf Hf Hf O Hf O Hf O O O O O O Hf O O O O O Hf O Hf Sr O In In O In O O O O Sr O O O O In O In In", "tags": "1110111010001000001010101001111100010000111001100100101001011110011001011121111112121222212121211222122211121122221211122121211222111122222211211111111111111111111", "positions_angstrom": [[0.135, 0.457, 11.005], [8.208, 0.973, 9.215], [1.862, 5.708, 9.569], [2.651, 1.291, 7.235], [4.405, 0.887, 12.201], [10.356, 0.451, 14.996], [4.166, 9.818, 12.369], [8.625, 1.405, 6.125], [7.913, 8.16, 13.032], [2.862, 2.906, 7.165], [1.826, 6.92, 8.518], [10.411, 3.842, 6.076], [4.621, 4.531, 12.992], [6.499, 3.457, 7.399], [7.624, 4.631, 7.443], [4.256, 3.054, 6.244], [7.015, 5.874, 6.619], [8.949, 10.359, 5.703], [3.22, 9.51, 13.71], [7.37, 8.236, 5.577], [7.395, 3.166, 14.796], [3.783, 0.12, 7.272], [2.925, 4.548, 9.908], [3.461, 9.398, 6.241], [9.884, 8.022, 16.684], [7.291, 8.768, 8.783], [8.755, 1.414, 7.769], [9.249, 5.668, 13.895], [9.338, 4.396, 12.928], [7.755, 3.944, 10.314], [8.615, 3.155, 13.721], [5.317, 5.132, 11.656], [2.096, 7.242, 5.372], [6.136, 8.044, 7.893], [7.091, 1.838, 5.639], [2.122, 2.091, 13.184], [9.135, 4.276, 6.988], [0.604, 6.722, 5.859], [6.324, 7.329, 6.43], [3.176, 3.6, 8.624], [0.183, 2.051, 11.358], [0.04, 10.121, 12.41], [7.862, 2.362, 9.967], [7.843, 4.937, 9.006], [9.776, 2.42, 5.494], [7.299, 8.169, 10.324], [1.634, 8.333, 9.273], [1.421, 3.504, 6.659], [3.222, 7.095, 7.695], [8.875, 4.464, 11.383], [3.409, 7.758, 6.217], [8.639, 8.682, 7.824], [6.741, 8.02, 11.865], [4.869, 7.239, 5.708], [3.352, 9.112, 11.143], [10.0, 7.893, 5.594], [8.78, 8.806, 6.176], [1.52, 0.204, 10.192], [7.026, 10.352, 9.031], [6.13, 6.504, 11.991], [1.294, 2.953, 12.093], [5.61, 9.067, 12.344], [2.341, 3.63, 11.096], [5.224, 0.85, 7.048], [3.758, 9.966, 8.733], [0.464, 4.101, 12.912], [4.239, 5.315, 10.456], [0.204, 5.249, 5.239], [0.657, 6.54, 7.477], [2.588, 9.54, 9.802], [5.748, 2.313, 6.527], [9.342, 0.202, 10.091], [3.456, 4.048, 17.972], [6.458, 2.547, 20.045], [7.951, 2.463, 23.756], [5.434, 2.097, 17.668], [7.456, 6.101, 18.603], [4.844, 4.033, 19.477], [4.733, 7.847, 19.594], [5.648, 7.127, 15.028], [3.873, 2.04, 19.648], [2.702, 5.968, 23.749], [0.075, 7.837, 19.612], [10.393, 2.466, 23.699], [2.07, 0.683, 17.74], [7.953, 5.962, 23.751], [2.695, 9.467, 23.753], [10.347, 7.719, 21.742], [9.098, 7.715, 23.328], [7.49, 0.717, 18.365], [6.511, 9.463, 22.228], [1.25, 2.427, 20.109], [9.099, 0.712, 23.331], [0.972, 6.034, 19.996], [7.624, 4.21, 21.939], [2.964, 6.144, 16.124], [8.623, 7.751, 19.259], [3.845, 0.714, 23.329], [5.097, 0.713, 21.744], [7.626, 0.711, 21.943], [3.228, 2.315, 16.829], [5.098, 7.712, 21.742], [3.845, 7.716, 23.326], [3.848, 4.215, 23.33], [2.337, 0.657, 19.687], [6.427, 9.379, 19.985], [0.878, 4.661, 17.783], [1.262, 5.968, 22.222], [7.449, 9.203, 17.995], [6.334, 6.033, 20.175], [6.511, 5.962, 22.227], [7.625, 7.714, 21.94], [5.097, 4.213, 21.746], [10.349, 0.714, 21.743], [1.088, 9.493, 20.075], [10.394, 5.967, 23.696], [2.487, 5.941, 18.101], [6.278, 2.07, 14.34], [3.897, 9.862, 19.795], [2.375, 7.718, 21.934], [2.376, 0.717, 21.937], [3.201, 7.836, 18.307], [6.51, 2.46, 22.229], [7.651, 2.799, 18.319], [1.259, 9.468, 22.223], [8.68, 4.528, 19.108], [5.474, 0.683, 19.405], [10.389, 9.468, 23.698], [1.262, 2.466, 22.225], [2.7, 2.467, 23.754], [6.093, 7.555, 18.057], [6.332, 4.468, 18.062], [8.418, 7.169, 16.733], [4.187, 0.917, 15.578], [5.136, 9.463, 23.696], [9.098, 4.212, 23.326], [5.142, 2.463, 23.702], [5.144, 5.967, 23.702], [7.947, 9.463, 23.761], [2.376, 4.216, 21.939], [3.887, 5.849, 19.659], [0.103, 3.948, 19.409], [10.348, 4.212, 21.74], [6.13, 0.908, 16.173], [1.06, 4.726, 15.322], [9.68, 2.373, 18.326], [8.977, 9.607, 14.192], [0.079, 1.087, 16.967], [0.52, 7.326, 17.627], [1.531, 0.192, 13.846], [6.804, 4.647, 15.021], [10.2, 8.147, 15.124], [9.584, 9.46, 17.478], [1.411, 2.477, 16.054], [3.978, 8.581, 16.088], [7.793, 2.472, 16.239], [7.443, 9.863, 15.747], [5.494, 9.974, 17.554], [6.357, 4.033, 11.105], [4.292, 2.378, 13.572], [3.731, 3.527, 15.253], [4.686, 5.336, 15.081], [7.62, 6.668, 14.713]]}, "structure_after_r2SCAN": {"cell_angstrom": [10.5, 10.5, 29.0], "elements": "Si Si O O O O Si Si O Si Si Si O O Si O O O O O Si Si Si O Si Si O O Si Si O Si O O O O O Si Si O O O O O O O O O O O Si O Si O O O Si O O O Si O O O O O O O O Si Si O O O O O Hf Hf Hf O O O Hf O O O O O Hf O Hf O Hf O O O O Hf O O Hf O Hf Hf Hf O O Hf Hf O Hf O O O O O Hf O O O O O Hf Hf Hf O Hf O Hf O O O O O O Hf O O O O O Hf O Hf Sr O In In O In O O O O Sr O O O O In O In In", "tags": "1110111010001000001010101001111100010000111001100100101001011110011001011121111112121222212121211222122211121122221211122121211222111122222211211111111111111111111", "positions_angstrom": [[0.215, 0.451, 10.98], [8.241, 0.945, 9.22], [1.915, 5.728, 9.585], [2.651, 1.291, 7.235], [4.417, 0.77, 12.018], [10.348, 0.339, 14.918], [4.159, 9.711, 12.297], [8.625, 1.405, 6.125], [7.993, 8.091, 12.907], [2.862, 2.906, 7.165], [1.826, 6.92, 8.518], [10.411, 3.842, 6.076], [4.683, 4.411, 12.929], [6.499, 3.457, 7.399], [7.624, 4.631, 7.443], [4.256, 3.054, 6.244], [7.015, 5.874, 6.619], [8.949, 10.359, 5.703], [3.209, 9.493, 13.622], [7.37, 8.236, 5.577], [7.665, 2.953, 14.585], [3.783, 0.12, 7.272], [3.005, 4.582, 9.879], [3.461, 9.398, 6.241], [10.286, 7.653, 16.417], [7.291, 8.768, 8.783], [8.755, 1.414, 7.769], [9.32, 5.708, 13.674], [9.504, 4.417, 12.783], [7.816, 3.917, 10.287], [8.907, 3.097, 13.552], [5.384, 5.072, 11.626], [2.096, 7.242, 5.372], [6.136, 8.044, 7.893], [7.091, 1.838, 5.639], [2.248, 2.192, 13.127], [9.135, 4.276, 6.988], [0.604, 6.722, 5.859], [6.324, 7.329, 6.43], [3.176, 3.6, 8.624], [0.286, 2.054, 11.289], [0.201, 10.126, 12.376], [7.902, 2.337, 9.952], [7.843, 4.937, 9.006], [9.776, 2.42, 5.494], [7.302, 8.136, 10.288], [1.599, 8.346, 9.224], [1.421, 3.504, 6.659], [3.222, 7.095, 7.695], [8.996, 4.447, 11.252], [3.409, 7.758, 6.217], [8.639, 8.682, 7.824], [6.77, 7.956, 11.827], [4.869, 7.239, 5.708], [3.372, 8.97, 11.074], [10.0, 7.893, 5.594], [8.78, 8.806, 6.176], [1.586, 0.208, 10.149], [7.026, 10.352, 9.031], [6.204, 6.428, 11.968], [1.412, 2.963, 11.984], [5.609, 8.956, 12.34], [2.495, 3.6, 11.025], [5.224, 0.85, 7.048], [3.758, 9.966, 8.733], [0.629, 4.178, 12.739], [4.344, 5.315, 10.4], [0.204, 5.249, 5.239], [0.657, 6.54, 7.477], [2.598, 9.504, 9.782], [5.748, 2.313, 6.527], [9.395, 0.193, 10.083], [3.93, 3.718, 17.743], [6.806, 2.15, 19.744], [8.353, 2.031, 23.455], [5.916, 1.719, 17.34], [7.869, 5.701, 18.299], [5.324, 3.787, 19.218], [5.081, 7.478, 19.31], [5.752, 6.904, 14.926], [4.203, 1.526, 19.058], [3.104, 5.536, 23.448], [0.429, 7.411, 19.319], [10.795, 2.034, 23.398], [2.456, 0.073, 17.478], [8.355, 5.53, 23.45], [3.097, 9.035, 23.452], [10.749, 7.287, 21.441], [9.5, 7.283, 23.027], [7.884, 0.314, 18.056], [6.913, 9.031, 21.927], [1.665, 1.975, 19.809], [9.501, 0.28, 23.03], [1.348, 5.596, 19.68], [8.026, 3.778, 21.638], [3.167, 5.759, 15.901], [8.989, 7.299, 19.018], [4.247, 0.282, 23.028], [5.499, 0.281, 21.443], [8.028, 0.279, 21.642], [3.747, 1.824, 16.772], [5.5, 7.28, 21.441], [4.247, 7.284, 23.025], [4.25, 3.783, 23.029], [2.707, 0.166, 19.414], [6.826, 8.974, 19.7], [1.334, 4.094, 17.516], [1.664, 5.536, 21.922], [7.809, 8.782, 17.698], [6.732, 5.484, 19.867], [6.913, 5.53, 21.926], [8.027, 7.282, 21.64], [5.499, 3.782, 21.444], [10.751, 0.282, 21.442], [1.466, 9.038, 19.791], [10.796, 5.535, 23.395], [2.831, 5.526, 17.882], [6.592, 1.828, 14.074], [4.296, 9.421, 19.57], [2.777, 7.286, 21.633], [2.778, 0.286, 21.636], [3.529, 7.439, 18.05], [6.912, 2.028, 21.928], [8.028, 2.398, 18.023], [1.661, 9.036, 21.922], [9.095, 4.136, 18.765], [5.882, 0.264, 19.109], [10.791, 9.036, 23.397], [1.664, 2.034, 21.924], [3.102, 2.035, 23.453], [6.476, 7.143, 17.824], [6.733, 4.093, 17.737], [8.777, 6.885, 16.457], [4.613, 0.537, 15.384], [5.538, 9.031, 23.395], [9.5, 3.78, 23.025], [5.544, 2.031, 23.401], [5.546, 5.535, 23.401], [8.349, 9.032, 23.46], [2.778, 3.784, 21.638], [4.26, 5.514, 19.44], [0.487, 3.501, 19.148], [10.75, 3.78, 21.439], [6.558, 0.519, 15.868], [1.576, 4.045, 15.1], [10.043, 1.927, 18.127], [9.348, 9.326, 13.947], [0.421, 0.544, 16.887], [0.852, 6.835, 17.34], [1.688, 0.367, 13.99], [7.019, 4.409, 14.845], [10.676, 8.002, 14.918], [10.02, 9.022, 17.354], [1.919, 1.733, 15.769], [4.043, 8.399, 15.864], [8.149, 2.194, 15.958], [7.811, 9.412, 15.559], [5.845, 9.6, 17.296], [6.435, 3.971, 11.108], [4.561, 2.218, 13.401], [4.084, 3.142, 15.197], [4.942, 5.031, 15.058], [7.693, 6.549, 14.546]]}, "run_times": ["melt and quench of 2 cells with the learned potential PET-MAD, 64 runs (163 atoms): 2,027 to 4,912 s each on 4 vCPUs (AMD EPYC, Intel Xeon).", "r²SCAN relaxation, 127 runs (163 atoms): 136 to 1,043 s each on 16 vCPUs (AMD EPYC, Intel Xeon).", "HSE06 single point, 4 runs (163 atoms): 420 to 833 s each on 16 vCPUs (AMD EPYC, Intel Xeon)."]}